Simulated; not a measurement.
{"formula": "Mg2Rh12As7", "space_group": "P-6", "property": "electric field gradients and quadrupole couplings", "method": {"name": "r²SCAN", "program": "dft", "known_error": "In our tests on 74 crystals, 83 quadrupole couplings of various elements lay typically 10% from the measured ones, and within 25% four times in five, though small ones can be far off."}, "notes": ["The gradients are for atoms at rest. Vzz is the tensor's principal value of largest size. A coupling is the size of eQVzz/h, for the isotope's tabulated quadrupole moment Q (Stone, IAEA, INDC(NDS)-0833, 2021). A site's number counts its element's sites in the structure's order."], "caution": "Some of these results are doubtful; see the notes after them.", "structure": {"cell": {"a": 9.991, "c": 3.714}, "sites": [["Mg", "1a", 0, 0, 0], ["Mg", "1d", "1/3", "2/3", 0.5], ["Rh", "3j", 0.123, 0.4106, 0], ["Rh", "3j", 0.3962, 0.2131, 0], ["Rh", "3k", 0.0456, 0.7865, 0.5], ["Rh", "3k", 0.5266, 0.0815, 0.5], ["As", "1e", "2/3", "1/3", 0], ["As", "3j", 0.0707, 0.6214, 0], ["As", "3k", 0.2609, 0.04, 0.5]], "relaxed_in": "r²SCAN", "starting_structure": "a calculated one from the Alexandria database"}, "values": {"sites": {"Mg1": {"Vzz_1e21_V_per_m2": 0.15, "asymmetry": 0.0, "isotope": "25Mg", "quadrupole_coupling_size_MHz": 0.73, "highest_NQR_line_MHz": 0.219}, "Mg2": {"Vzz_1e21_V_per_m2": 0.02}, "Rh1": {"Vzz_1e21_V_per_m2": 2.97, "asymmetry": 0.73}, "Rh2": {"Vzz_1e21_V_per_m2": 2.04, "asymmetry": 0.68}, "Rh3": {"Vzz_1e21_V_per_m2": 3.44, "asymmetry": 0.97}, "Rh4": {"Vzz_1e21_V_per_m2": -2.91, "asymmetry": 0.35}, "As1": {"Vzz_1e21_V_per_m2": 11.7, "asymmetry": 0.0, "Vzz_axis": "along c", "isotope": "75As", "quadrupole_coupling_size_MHz": 87.9, "highest_NQR_line_MHz": 43.9}, "As2": {"Vzz_1e21_V_per_m2": -6.11, "asymmetry": 0.46, "Vzz_axis": "at right angles to c (towards a neighbouring Rh)", "isotope": "75As", "quadrupole_coupling_size_MHz": 46.0, "highest_NQR_line_MHz": 23.8}, "As3": {"Vzz_1e21_V_per_m2": -6.99, "asymmetry": 0.1, "Vzz_axis": "at right angles to c (towards a neighbouring Rh)", "isotope": "75As", "quadrupole_coupling_size_MHz": 52.5, "highest_NQR_line_MHz": 26.3}}}, "ground_state": {"method": "r²SCAN", "program": "dft", "energy_above_hull_meV_per_atom": 42, "magnetic_order": "none"}, "notes_on_the_results": {"notes": ["By Löwdin's projections, As1's p orbital along the axis of Vzz holds 1.12 electrons, and the two across it 1.16 each on average; As2's p orbital along the axis of Vzz holds 1.20 electrons, and the two across it 1.18 each on average; As3's p orbital along the axis of Vzz holds 1.21 electrons, and the two across it 1.19 each on average. These counts move charge from anions to cations, so they compare only between sites with like neighbours, and to about 0.03 electron. In our tests an imbalance of under 0.2 electron followed the gradient poorly.", "At Mg1, Mg2, Rh1, Rh2, Rh3 and Rh4, a coarser mesh of k-points may change the gradient by up to a quarter, or by 0.04 × 10²¹ V/m² where it is small.", "At Mg2 the asymmetry comes out as 0.00, and 25Mg's coupling and highest NQR line as 0.099 and 0.03 MHz. Only Vzz is given as a value, and it shows only that the gradient is near zero, since in a metal so small a one may be mostly the k-mesh's noise.", "Where the asymmetry is near 1, Vzz's sign and axis say little."]}, "run_times": {"this_property": ["r²SCAN single point with electric field gradients, 2 runs (21 atoms): 47 s (325 k-points) and 89 s (833 k-points) on 16 vCPUs (Intel Xeon).", "r²SCAN single point (21 atoms, 325 k-points): 54 s on 16 vCPUs (Intel Xeon).", "Together these used 51 vCPU-minutes."]}}